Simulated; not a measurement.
{"formula": "Ni3Pd3Pt2", "space_group": "Immm", "property": "relaxed structure and formation energy", "method": {"name": "r²SCAN", "program": "dft", "known_error": "On magnetic metals in our tests, it missed measured formation enthalpies by 0.08 eV per atom and volumes by 2% on average. Its competing phases and elements may have used any of our builds. Put on one zero, their energies agreed within 0.13 meV per atom in nine of ten, but about one magnetic run in fifty ended in another state."}, "notes": ["A learned potential took the relaxation's first steps, and DFT finished it. No distortion of lower symmetry was looked for, except any that an order of spins or orbitals brings, so the crystal may be unstable against one.", "The values with spin–orbit coupling rest on a further run, with no atom moved and the spins started along c. All the others leave it out.", "The hull is built from a list of measured and predicted phases of these elements, in the same method. Most of those were relaxed by a learned potential and then loosely by DFT, which in a few left the potential's cell as it was.", "In our tests the cohesive energies of 22 transition metals missed by 0.4 eV per atom on average, and a compound carries its elements' errors in proportion.", "The states at the Fermi level are averaged over about 0.1 eV.", "A label such as Ni1 counts that element's sites, in the structure's order.", "The formation energy is relative to ferromagnetic fcc Ni, fcc Pd (ferromagnetic in r²SCAN, unlike the real metal; the moments lower that metal by about 10 meV per Pd atom) and fcc Pt.", "Our list of phases has no other structure of this formula, so none was compared.", "r²SCAN can give a metal moments that are too large, or that the real one lacks, and can choose the wrong order."], "structure": {"cell": {"a": 3.708, "b": 3.859, "c": 15.228}, "sites": [["Ni", "2a", 0, 0, 0], ["Ni", "4j", 0.5, 0, 0.376], ["Pd", "2c", 0.5, 0.5, 0], ["Pd", "4j", 0.5, 0, 0.1197], ["Pt", "4i", 0, 0, 0.2523]], "relaxed_in": "r²SCAN", "before_relaxation": {"source": "a calculated one from the Alexandria database", "space_group": "Immm", "cell": {"a": 3.755, "b": 3.882, "c": 15.377}, "sites": [["Ni", "2a", 0, 0, 0], ["Ni", "4j", 0.5, 0, 0.3764], ["Pd", "2c", 0.5, 0.5, 0], ["Pd", "4j", 0.5, 0, 0.1203], ["Pt", "4i", 0, 0, 0.2513]]}}, "values": {"formation_energy_eV_per_atom": -0.009, "energy_above_hull_meV_per_atom": 68, "cohesive_energy_eV_per_atom": 4.71, "band_gap_eV": 0.0, "states_at_fermi_level_per_eV_per_atom": 1.23, "unenhanced_sommerfeld_coefficient_mJ_per_K2_per_mol_of_atoms": 2.91, "density_g_per_cm3": 13.5, "volume_Å3_per_atom": 13.62, "magnetic_order": "ferromagnetic", "kind_of_order_is_decided_in_this_method": true, "net_moment_μB_per_formula_unit": 4.45, "formation_energy_with_spin_orbit_eV_per_atom": -0.007, "band_gap_with_spin_orbit_eV": 0.0, "states_at_fermi_level_with_spin_orbit_per_eV_per_atom": 1.26, "dimensions_of_bonding": 3, "is_polar": false, "nearest_neighbours_Å": {"Ni–Pd": 2.6, "Ni–Pt": 2.64}, "neighbours": {"Ni1": "8 Pd (4 at 2.60 and 4 at 2.68 Å) and 4 Ni at 2.70 Å [cuboctahedron]", "Ni2": "4 Pt (2 at 2.64 and 2 at 2.75 Å), 6 Pd (2 at 2.65 and 4 at 2.68 Å) and 2 Ni at 2.70 Å [cuboctahedron]", "Pd1": "8 Ni (4 at 2.65 and 4 at 2.68 Å) and 4 Pd at 2.65 Å [cuboctahedron]", "Pd2": "6 Ni (2 at 2.60 and 4 at 2.68 Å), 2 Pd at 2.65 Å and 4 Pt at 2.74 Å [cuboctahedron]", "Pt": "4 Ni (2 at 2.64 and 2 at 2.75 Å), 4 Pt at 2.68 Å and 4 Pd at 2.74 Å [cuboctahedron]"}, "lowest_mixture_of_other_formulas": [{"formula": "NiPd3", "space_group": "P4/mmm", "share_of_atoms": 0.5, "formation_energy_eV_per_atom": -0.023, "structure_is_by_analogy": true}, {"formula": "NiPt", "space_group": "P4/mmm", "share_of_atoms": 0.5, "formation_energy_eV_per_atom": -0.132, "structure_is_from": "the Materials Project"}], "energy_above_that_mixture_meV_per_atom": 68}, "run_times": {"relaxation_and_ground_state": ["The learned potential PET-OMat, first guess at the structure, which DFT may not use (8 atoms): 11 s on 4 vCPUs (AMD EPYC).", "r²SCAN single point, 7 runs (8 atoms): from 12 s (72 k-points, spin-polarised) to 32 s (480 k-points, spin-polarised, light settings) on 4 vCPUs (AMD EPYC), summing to 2.6 min.", "r²SCAN single point, 9 runs (spin-polarised): from 17 s (8 atoms, 784 k-points) to 60 s (16 atoms, 240 k-points, light settings) on 16 vCPUs (AMD EPYC), summing to 5.5 min.", "r²SCAN relaxation, 5 runs (spin-polarised): from 18 s (8 atoms, 384 k-points, 5 steps) to 89 s (16 atoms, 450 k-points, 5 steps) on 16 vCPUs (AMD EPYC), summing to 4.2 min.", "r²SCAN single point, 2 runs (16 atoms, spin-polarised): 43 s (240 k-points, light settings) and 1.9 min (392 k-points) on 16 vCPUs (AMD EPYC).", "r²SCAN relaxation (16 atoms, 180 k-points, spin-polarised, 6 steps): 1.9 min on 16 vCPUs (AMD EPYC).", "r²SCAN single point with band energies (8 atoms, 784 k-points, bands at 327 k-points, spin-polarised): 25 s on 16 vCPUs (AMD EPYC).", "r²SCAN single point with density of states (8 atoms, 243 k-points, 1,944-point k-mesh for the density of states, spin-polarised): 21 s on 16 vCPUs (AMD EPYC).", "r²SCAN+SOC single point with density of states (8 atoms, 243 k-points, 1,944-point k-mesh for the density of states): 46 s on 16 vCPUs (AMD EPYC).", "Together these used 4.4 vCPU-hours."]}}